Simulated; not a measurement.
{"formula": "WS2", "space_group": "P6_3/mmc", "property": "point defect", "of": {"defect": "Se on S's site"}, "method": {"name": "HSE06 supercell at one k-point, with the atoms relaxed from where r²SCAN+rVV10 left them after a search in PBEsol, and corrected for its size, with r²SCAN+rVV10's changes of energy in a larger supercell of 114 atoms", "program": "VASP 6.6.1, with our DFT code for the band gap and the permittivities, and pydefect 0.10.1 for the correction", "known_error": "This sort of defect wasn't checked systematically, but donors' levels deeper than 0.1 eV were 0.3 eV from measured ones on average, and anion vacancies' 0.5 eV; those tests had no larger supercell and no relaxation in the hybrid. This method failed a later check on impurities of many sorts, though it would have passed without the cases in Ge. It missed 11 of 52 measured levels, and we allowed at most a fifth. With each missed one put at a band edge, it was off by 17% of the gap on average, and a guess of mid-gap by 24%. That leaves out 54 more, which it hadn't settled or hadn't been run for. Of the 33 in hosts other than Ge it missed 2, and was off by 9%, against that guess's 24%."}, "notes": ["Charges from +2 to −2 were calculated, in a supercell of 54 atoms whose images lie 9.5 Å apart. There, at one mean-value k-point, away from Γ, VASP relaxed 14 defect structures with PBEsol, and then, with r²SCAN+rVV10, the best at each charge that the defect held. A relaxation stops, often at its first step in the second functional, once it is predicted to gain under 4 meV more in the first or 8 meV in the second, and that gain is counted. One that runs out of steps may have up to 50 meV left. The size correction (after Kumagai and Oba) uses a static permittivity of 5.4 to 13.3 by axis.", "An electron that might trap itself beside it wasn't sought. Only the nearest neighbours are listed, so longer bonds may be left out.", "The remaining notes are on the crystal's structure and ground state.", "The gap in r²SCAN+rVV10 is typically 20 to 30% too narrow, by our tests."], "structure": {"cell": {"a": 3.17, "c": 12.492}, "sites": [["W", "2c", "1/3", "2/3", 0.25], ["S", "4f", "1/3", "2/3", 0.6249]], "relaxed_in": "r²SCAN+rVV10", "starting_structure": "a measured one from the Crystallography Open Database"}, "values": {"host_band_gap_eV": 1.59, "stable_charges": [0], "transition_levels": []}, "ground_state": {"method": "r²SCAN+rVV10", "program": "our DFT code", "energy_above_hull_meV_per_atom": 0, "magnetic_order": "none"}, "notes_on_the_results": {"notes": ["VASP then relaxed the perfect cell and one of the defect's structures in HSE06, on the same lattice but without dispersion forces. The perfect cell's atoms moved by up to 0.02 Å, which gained 0.13 eV, and the defect's structures were given the same moves beforehand. The valence-band top is the perfect cell's highest level, moved by r²SCAN's step from its k-point to the true top. The gap of 1.59 eV is HSE06's by our DFT code on r²SCAN's structure, plus the 0.01 eV by which relaxing widened it at the cell's k-point. These values leave out spin–orbit coupling, which narrows the ground state's gap by 0.05 eV.", "With r²SCAN+rVV10, VASP also relaxed the states that are stable or nearly so in a larger supercell, of 114 atoms whose images lie 13.8 Å apart, and corrected them likewise. That changed their energies by 0.00 eV at 0. HSE06 wasn't run in that cell, and its energies at those charges are given the same changes.", "The defect is neutral at every Fermi level, with no level found in the gap. No positive state was found to be stable in the gap. No negative state was found to be stable in the gap.", "Counting from the valence-band top, the study from r²SCAN+rVV10's energies, in HSE06's gap of 1.58 eV on r²SCAN's structure, has no level in the gap.", "At a charge of 0, it has 3 W at 2.51 Å, where S had 3 W at 2.40 Å.", "The defect's own relaxation in HSE06 gained 0.00 eV at 0."]}, "run_times": {"this_property": ["Our DFT code, r²SCAN single point, 2 runs (6 atoms): 5 s (98 k-points) and 5 s (432 k-points) on 4 vCPUs (AMD EPYC).", "Our DFT code, r²SCAN single point with band energies, 4 runs (6 atoms): from 4 s (98 k-points, bands at 7 k-points) to 5 s (98 k-points, bands at 21 k-points) on 4 vCPUs (AMD EPYC), summing to 18 s.", "Our DFT code, HSE06 single point with band energies (6 atoms, 243 k-points, bands at 4 k-points): 33 s on 16 vCPUs (AMD EPYC).", "Our DFT code, r²SCAN DFPT Γ-point phonons, permittivity and Born charges with their ground state (6 atoms, 243 k-points, 243-point k-mesh for the density and further k-points of its own for the field's response): 18 s on 16 vCPUs (AMD EPYC).", "pydefect, finite-size charge corrections, 13 runs: 2 to 4 s each on 4 vCPUs (AMD EPYC), summing to 32 s.", "Its runs, timed or not, include those on the perfect crystal, and the semilocal search for the defect's structures."]}}